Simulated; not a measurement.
{"formula": "Fe3Au2", "space_group": "I4/mmm", "property": "magnetocrystalline anisotropy and orbital moments", "method": {"name": "r²SCAN with spin–orbit coupling, in the projected form, by second variation, summed by tetrahedra", "program": "dft", "known_error": "On 20 ferromagnetic metals in our tests, given their measured structures and orders, it had the measured easy direction for 16 and the anisotropy constant within a factor of two for 10, but another order can reverse its sign. r²SCAN has no unique form for spins that can tilt. On 60 random magnets with small cells, in the DFT code but with smearing, older PAW data and coarser k-meshes, the spin–orbit part in its multicollinear form, which we trust less, differed from the projected form's by a median of 21%, and had the other sign for 6. In the projected form, second variation came within 10% of self-consistent runs for 56 of the 58 of those that had both."}, "notes": ["The anisotropy field is 2K/M, the magnetic hardness is √(K/μ₀M²), and the bound on the energy product is for a coercivity as large as that field.", "With so heavy an element, second variation can be a third off a self-consistent result.", "The anisotropy is for 0 K, and includes the dipolar energy. We haven't tested the orbital moments against measurements.", "An element's sites are numbered as they come in the structure.", "The remaining notes are on the crystal's structure and ground state.", "r²SCAN puts the magnetic metals Cr, Fe and Co too low in energy beside many of their compounds, so one that has been made can seem unstable, most of all where that element is among its competing phases.", "r²SCAN can give a metal moments that are too large, or that the real one lacks, and can choose the wrong order."], "values": {"anisotropy_constant_MJ_per_m3": 0.52, "anisotropy_energy_meV_per_magnetic_atom": 0.077, "easy_axis": "c", "direction_is_clear_of_the_k_point_error": true, "anisotropy_field_T": 0.89, "magnetic_hardness_parameter": 0.55, "bound_on_the_energy_product_kJ_per_m3": 420, "spin_magnetisation_T": 1.45, "orbital_moments_μB": {"spins along c": {"Fe1": 0.052, "Fe2": 0.041, "Au": 0.026}, "spins along b": {"Fe1": 0.045, "Fe2": 0.038, "Au": 0.036}}}, "structure": {"cell": {"a": 2.992, "c": 15.954}, "sites": [["Fe", "2a", 0, 0, 0], ["Fe", "4e", 0, 0, 0.4164], ["Au", "4e", 0, 0, 0.1863]], "relaxed_in": "r²SCAN", "starting_structure": "a calculated one from the Alexandria database"}, "ground_state": {"method": "r²SCAN", "program": "dft", "energy_above_hull_meV_per_atom": 29, "magnetic_order": "ferromagnetic"}, "notes_on_the_results": {"notes": ["Spin–orbit coupling is added to the collinear state by second variation. In r²SCAN the spin moments within atomic spheres are Fe1 2.77, Fe2 3.15, Au 0.07 μB.", "The easiest direction is c. Spins along b cost 0.077 meV per magnetic atom more, and along a, the hardest, 0.079. The barrier between the first two is K = 0.52 MJ/m³, to within about 0.08 from the k-points and how they are summed.", "In meV per magnetic atom, the energy along b less that along c is made of +0.164 from spin–orbit coupling in second variation with smearing, −0.014 from removing the smearing and −0.073 from the dipolar fields between the atoms (without a sample's shape). Half the change in each element's spin–orbit energy is Fe +0.137, Au +0.038. That splits what two elements cause together equally between them, and would add up to the first part if second order were exact.", "Orbital moments are means over a site's atoms, projected on orthogonalised (Löwdin) atomic orbitals, in second variation, and positive where parallel to the atom's spin.", "The dipolar part is summed over the spin density of the run without spin–orbit coupling. It leaves out each atom's field on itself, taking an atom to be all the points that lie nearest to it. With touching spheres as the atoms, it would be −0.071 meV per magnetic atom, in place of −0.073.", "In its projected form, r²SCAN sees the spin density only along the direction that is being tested, so a tilt of the spins away from that direction has no exchange field.", "The finest k-mesh has 18,225 points. The directions' energies are summed on it by tetrahedra, which have no smearing but converge more slowly with the k-mesh. The density, the spin and orbital moments and the elements' shares have a Gaussian smearing of 0.1 eV. The PAW data and the cutoff, of 561 eV, are the defaults of the DFT code.", "The remaining notes are on the crystal's structure and ground state.", "The crystal's relaxation began in space group Immm with 5 atoms in the primitive cell, and ended within 0.03 Å of the higher symmetry of space group I4/mmm."]}, "run_times": {"this_property": ["r²SCAN single point (5 atoms, 675 k-points, spin-polarised): 29 s on 4 vCPUs (Intel Xeon).", "NumPy and SciPy, dipolar sum over the spin density: 4 s on 4 vCPUs (Intel Xeon).", "r²SCAN single point with force-theorem magnetic anisotropy, continued from the converged state, 2 runs (5 atoms, 675 k-points, spin-polarised): 4.2 min (5,400-point k-mesh for the non-self-consistent bands) and 9.1 min (18,225-point k-mesh for the non-self-consistent bands) on 4 vCPUs (Intel Xeon).", "Together these used 55 vCPU-minutes."]}}